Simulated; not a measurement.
{"material": "amorphous Ta₂₁La₁₉Al₇Te₅₃ oxide", "family": "optical oxide films and glasses", "design": {"base": "Te", "second": "Al", "second_percent": 7, "third": "Ta", "third_percent": 21, "fourth": "La", "fourth_percent": 19}, "nominal_atomic_percent": {"Al": 2.35, "La": 6.39, "O": 66.39, "Ta": 7.06, "Te": 17.82}, "method": "One cell of this glass, which learned potentials quenched from the melt and DFT then relaxed. One cell's values scatter about the glass's. Springs kept the hot anions from pairing. So fast a quench leaves more disorder than a real glass has, and the composition may really crystallise or unmix. VASP then calculated the cells in r²SCAN+rVV10 at one k-point, without spin. A cell counts as relaxed if no force is over 0.15 eV/Å. A learned potential proposes how the ions follow a strain or a field, and directions in which it slides are pinned. That can leave one cell's modulus a fifth too high. The moduli are Voigt's averages, an upper bound. Neighbours are counted within 1.32 times the cation's usual distance to its three nearest anions, and their means are over the cations. The mean bond length averages each kind of bond's median. The formation energy is from the elements' crystals and molecules, whose runs had their own cutoff and k-meshes, with no correction. The electrons' responses are plain r²SCAN's. The spectrum is of independent electrons on a finer mesh, with the empty bands raised by HSE06's shift. Tauc's line is fitted where α is 30,000 to 200,000 per cm, and no gap is given where it ends well below the cells' lowest transitions. The index is at 633 nm, from ε∞ in a finite field, with that spectrum's dispersion.", "check_against_measurements": {"summary": "Against measurements on dense films and bulk glasses of oxides and oxynitrides, this method's mean error, and its root-mean-square error in a change, were: density 1% low and 5% (45 cases); Young's modulus 18% low and 21% (29 cases); index 1% high and 3% (34 cases); dielectric constant κ 3% low and 37% (76 cases); Tauc gap 13% low and 23% (31 cases, and 1 with no value). Over amorphous materials of all sorts, they were 1% high and 2% for 50 bond lengths, and 1% high and 13% for 53 coordination numbers. No formation energy or thermal conductivity was compared.", "properties": {"density": {"bar": "met", "least_change_taken_as_resolved": "12%"}, "Young's modulus": {"bar": "missed, with an error in a change of 21% (23% among films), against a bar of 11% and 64% for predicting no change", "least_change_taken_as_resolved": "26%"}, "refractive index": {"bar": "missed, with an error in a change of 4.1% among films, against a bar of 3.5% and 19% for predicting no change", "least_change_taken_as_resolved": "7%"}, "dielectric constant κ": {"bar": "missed, with an error in a change of 37% (45% among films), against a bar of 15% and 90% for predicting no change", "least_change_taken_as_resolved": "57%"}, "Tauc gap": {"bar": "missed, with an error in a change of 23%, against a bar of 9% and 39% for predicting no change", "least_change_taken_as_resolved": "26%"}, "mean bond length": {"bar": "missed, with an error in a change of 2.7% among films, against a bar of 2% and 22% for predicting no change", "least_change_taken_as_resolved": "4%"}, "mean coordination number": {"bar": "missed, with an error in a change of 13% (15% among films), against a bar of 10% and 69% for predicting no change", "least_change_taken_as_resolved": "17%"}}}, "atoms_in_the_cell": {"Al": 3, "La": 6, "O": 67, "Ta": 7, "Te": 18}, "density_g_per_cm3": 5.818, "youngs_modulus_gpa": 51.784, "mean_coordination": 4.824, "mean_bond_length_angstrom": 2.076, "formation_energy_ev_per_atom": -2.174, "static_dielectric_constant": 16.202, "refractive_index": 2.04, "tauc_gap_ev": 3.919, "bulk_modulus_gpa": 40.131, "shear_modulus_gpa": 20.15, "electronic_dielectric_constant": 3.972, "hse06_gap_between_levels_at_gamma_ev": 3.777, "failures": [], "structure_from_the_learned_potential": {"cubic_cell_side_angstrom": 11.507, "positions_angstrom": {"Al": [[4.677, 2.286, 0.666], [2.567, 0.598, 11.323], [1.671, 3.339, 0.768]], "La": [[3.135, 2.848, 4.767], [0.085, 10.66, 9.558], [2.526, 7.971, 4.205], [0.653, 6.207, 10.841], [6.796, 4.091, 6.107], [8.688, 7.356, 10.225]], "O": [[6.49, 6.251, 6.924], [5.33, 5.995, 3.216], [2.255, 10.404, 10.749], [7.297, 5.009, 10.298], [11.141, 3.251, 8.314], [2.93, 3.432, 8.355], [5.629, 2.918, 4.273], [0.871, 8.218, 2.178], [8.575, 4.272, 7.843], [5.32, 8.779, 7.316], [5.622, 1.478, 1.926], [7.129, 0.351, 10.16], [4.451, 4.236, 6.245], [9.978, 4.193, 1.62], [9.676, 6.899, 7.669], [0.178, 2.296, 0.91], [9.94, 9.47, 7.038], [4.66, 3.977, 1.385], [6.015, 3.557, 8.315], [8.994, 1.54, 1.653], [7.553, 1.632, 7.577], [3.611, 0.779, 6.303], [7.259, 8.76, 1.377], [8.391, 3.954, 4.204], [3.354, 7.397, 1.978], [1.571, 1.106, 9.876], [6.666, 8.266, 9.69], [5.522, 8.684, 3.22], [2.226, 0.624, 4.195], [4.685, 9.099, 11.354], [10.081, 0.649, 10.976], [0.416, 2.645, 4.734], [0.741, 6.903, 5.201], [10.081, 0.561, 8.183], [7.268, 3.717, 1.94], [2.985, 2.331, 0.179], [11.201, 8.301, 9.326], [3.498, 9.869, 5.509], [1.321, 10.249, 7.588], [1.861, 4.514, 6.157], [2.308, 7.75, 10.899], [10.343, 6.013, 3.509], [10.055, 5.413, 9.915], [1.983, 0.175, 1.454], [7.826, 6.767, 3.509], [2.867, 5.212, 3.691], [1.968, 2.727, 2.563], [10.296, 7.368, 0.566], [2.082, 5.045, 1.025], [1.124, 1.532, 7.134], [11.305, 0.124, 5.448], [9.213, 9.756, 10.359], [5.456, 11.35, 4.126], [4.479, 0.546, 11.257], [5.395, 6.279, 0.661], [5.936, 2.941, 11.052], [10.596, 4.842, 6.08], [1.067, 9.596, 4.905], [7.796, 5.939, 1.191], [7.452, 8.937, 5.81], [8.011, 10.397, 3.396], [10.509, 10.148, 1.231], [8.542, 11.44, 5.846], [4.87, 10.515, 8.937], [1.085, 3.795, 10.514], [0.644, 5.902, 8.329], [3.729, 6.867, 6.092]], "Ta": [[10.455, 5.076, 8.072], [1.353, 2.73, 8.965], [8.828, 5.128, 2.849], [1.666, 10.994, 5.906], [6.367, 4.647, 0.438], [6.484, 7.147, 2.252], [3.647, 5.56, 2.085]], "Te": [[9.887, 2.629, 0.423], [0.983, 1.078, 2.792], [5.408, 0.727, 9.598], [0.335, 5.15, 4.675], [7.6, 3.309, 9.199], [6.349, 10.244, 2.502], [3.231, 5.226, 7.272], [5.654, 7.553, 5.925], [8.365, 11.443, 7.835], [4.961, 11.003, 5.94], [10.545, 8.385, 2.136], [11.23, 8.038, 7.436], [6.915, 2.163, 3.112], [2.88, 9.076, 0.564], [8.908, 10.918, 0.307], [4.891, 8.595, 9.392], [10.977, 1.855, 6.18], [8.994, 9.695, 5.156]]}}, "structure_relaxed_by_dft": {"cubic_cell_side_angstrom": 11.657, "positions_angstrom": {"Al": [[4.688, 2.397, 0.581], [2.585, 0.687, 11.415], [1.656, 3.419, 0.789]], "La": [[3.13, 2.891, 4.798], [0.123, 10.867, 9.569], [2.528, 7.971, 4.217], [0.698, 6.323, 10.925], [6.846, 3.945, 6.31], [8.933, 7.64, 10.108]], "O": [[6.524, 6.176, 6.862], [5.31, 6.121, 3.233], [2.307, 10.618, 10.863], [7.43, 5.113, 10.534], [11.116, 3.286, 8.621], [2.871, 3.627, 8.602], [5.623, 2.878, 4.389], [0.779, 8.352, 2.183], [8.654, 4.473, 8.062], [5.35, 8.677, 7.51], [5.428, 1.581, 1.972], [7.212, 0.418, 10.302], [4.47, 4.111, 6.438], [9.969, 4.116, 1.834], [10.009, 6.985, 7.636], [0.147, 2.392, 1.022], [10.225, 9.561, 7.101], [4.672, 4.109, 1.303], [6.136, 3.593, 8.579], [9.103, 1.469, 1.601], [7.757, 1.712, 7.523], [3.641, 0.665, 6.263], [7.403, 8.816, 1.465], [8.347, 3.897, 4.382], [3.316, 7.506, 1.999], [1.521, 1.213, 10.019], [6.771, 8.381, 9.918], [5.617, 8.795, 3.235], [2.273, 0.602, 4.157], [4.712, 9.286, 11.534], [10.286, 0.707, 11.096], [0.508, 2.667, 4.777], [0.681, 6.947, 5.26], [10.266, 0.566, 8.2], [7.22, 3.727, 2.091], [2.975, 2.432, 0.148], [11.436, 8.451, 9.346], [3.599, 9.901, 5.462], [1.421, 10.493, 7.602], [1.943, 4.597, 6.192], [2.316, 7.936, 11.058], [10.345, 5.933, 3.763], [10.197, 5.649, 10.004], [1.985, 0.256, 1.398], [7.845, 6.757, 3.655], [2.874, 5.27, 3.663], [2.011, 2.754, 2.569], [10.452, 7.56, 0.41], [2.084, 5.134, 1.018], [1.134, 1.859, 7.31], [11.628, 0.205, 5.596], [9.433, 9.994, 10.402], [5.568, 11.451, 4.147], [4.502, 0.688, 11.276], [5.515, 6.405, 0.713], [6.075, 3.029, 11.267], [10.836, 4.735, 6.225], [1.122, 9.661, 4.924], [7.873, 5.918, 1.369], [7.634, 9.05, 6.067], [8.14, 10.375, 3.518], [10.617, 10.296, 1.203], [8.799, 11.525, 5.867], [5.037, 10.583, 9.098], [0.967, 3.876, 10.753], [0.727, 5.776, 8.509], [3.846, 6.843, 6.022]], "Ta": [[10.625, 5.124, 8.204], [1.268, 2.867, 9.151], [8.819, 5.085, 3.056], [1.764, 11.075, 5.857], [6.451, 4.728, 0.532], [6.569, 7.207, 2.334], [3.655, 5.674, 2.067]], "Te": [[10.011, 2.68, 0.512], [1.027, 1.114, 2.779], [5.515, 0.693, 9.662], [0.283, 5.194, 4.751], [7.74, 3.499, 9.452], [6.544, 10.29, 2.521], [3.279, 5.218, 7.363], [5.69, 7.578, 6.021], [8.529, 0.04, 7.813], [5.017, 11.065, 5.914], [10.617, 8.517, 2.02], [11.501, 8.181, 7.463], [6.783, 2.118, 3.135], [2.9, 9.286, 0.524], [9.089, 11.139, 0.222], [5.002, 8.687, 9.579], [11.218, 1.938, 6.242], [9.119, 9.724, 5.252]]}}, "run_times": ["melt and quench on the learned potential PET-MAD-S 1.6 (with VASP's single points, to correct its pressure), 6 runs (101 to 102 atoms): 3,785 to 9,733 s each on 4 vCPUs (AMD EPYC, Intel Xeon).", "r²SCAN+rVV10 relaxation in VASP, 6 runs (101 to 102 atoms): 775 to 3,683 s each on 16 vCPUs (AMD EPYC, Intel Xeon).", "r²SCAN response to a field in VASP, 4 runs (101 atoms): 2,128 to 4,049 s each on 16 vCPUs (AMD EPYC, Intel Xeon).", "r²SCAN+rVV10 force constants in VASP, 4 runs (101 atoms): 911 to 1,206 s each on 16 vCPUs (AMD EPYC).", "r²SCAN+rVV10 elastic constants in VASP, 5 runs (101 to 102 atoms): 1,471 to 2,557 s each on 16 vCPUs (AMD EPYC, Intel Xeon).", "HSE06 levels in VASP, 4 runs (101 atoms): 305 to 413 s each on 16 vCPUs (AMD EPYC, Intel Xeon).", "r²SCAN optical spectrum in VASP, 4 runs (101 atoms): 1,098 to 1,522 s each on 16 vCPUs (AMD EPYC, Intel Xeon).", "r²SCAN+rVV10 elastic constants in VASP, with no result: 1,980 s on 16 vCPUs (AMD EPYC)."]}